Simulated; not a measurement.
{"formula": "GdScS2I2", "space_group": "Pmm2", "property": "relaxed structure and formation energy", "method": {"name": "r²SCAN+rVV10", "program": "dft", "known_error": "On layered crystals in our tests, it missed measured formation enthalpies by 0.08 eV per atom and volumes by 1.9% on average. Its competing phases and elements may have used any of our builds. Put on one zero, their energies agreed within 0.13 meV per atom in nine of ten, but about one magnetic run in fifty ended in another state."}, "notes": ["A learned potential took the relaxation's first steps, and DFT finished it. No distortion of lower symmetry was looked for, except any that an order of spins or orbitals brings, so the crystal may be unstable against one.", "The values with spin–orbit coupling rest on a further run, with no atom moved and the spins started along c. All the others leave it out.", "The hull is built from a list of measured and predicted phases of these elements, in the same method. Most of those were relaxed by a learned potential and then loosely by DFT, which in a few left the potential's cell as it was.", "In our tests the cohesive energies of 22 transition metals missed by 0.4 eV per atom on average, and a compound carries its elements' errors in proportion.", "A label such as S1 counts that element's sites, in the structure's order.", "Our list of phases has no other structure of this formula, so none was compared.", "Its gap is called direct or indirect in the zone of the magnetic cell, which is twice as large as the crystal's primitive cell and folds its bands.", "The gap in r²SCAN+rVV10 is typically 20 to 30% too narrow, by our tests.", "With spin–orbit coupling a gap in r²SCAN+rVV10 is usually too narrow, so it needn't be nearer the real one than the gap without.", "r²SCAN+rVV10 can choose the wrong magnetic order, or give one to a crystal that really has none."], "structure": {"cell": {"a": 4.057, "b": 5.223, "c": 9.136}, "sites": [["Gd", "1a", 0, 0, 0], ["Sc", "1d", 0.5, 0.5, 0.2399], ["S", "1b", 0, 0.5, 0.0628], ["S", "1c", 0.5, 0, 0.2033], ["I", "1b", 0, 0.5, 0.4666], ["I", "1c", 0.5, 0, 0.7514]], "relaxed_in": "r²SCAN+rVV10", "before_relaxation": {"source": "a calculated one from the Open Quantum Materials Database", "space_group": "Pmm2", "cell": {"a": 4.068, "b": 5.254, "c": 9.582}, "sites": [["Gd", "1a", 0, 0, 0], ["Sc", "1d", 0.5, 0.5, 0.2311], ["S", "1b", 0, 0.5, 0.0618], ["S", "1c", 0.5, 0, 0.1939], ["I", "1b", 0, 0.5, 0.4498], ["I", "1c", 0.5, 0, 0.7603]]}}, "values": {"formation_energy_eV_per_atom": -1.93, "energy_above_hull_meV_per_atom": 36, "cohesive_energy_eV_per_atom": 4.86, "band_gap_eV": 2.24, "gap_is_direct": false, "least_direct_gap_eV": 2.31, "density_g_per_cm3": 4.46, "volume_Å3_per_atom": 32.26, "magnetic_order": "antiferromagnetic", "kind_of_order_is_decided_in_this_method": true, "net_moment_μB_per_formula_unit": 0.0, "formation_energy_with_spin_orbit_eV_per_atom": -1.922, "band_gap_with_spin_orbit_eV": 2.08, "dimensions_of_bonding": 2, "is_polar": true, "nearest_neighbours_Å": {"Sc–S": 2.59, "Gd–S": 2.67, "Sc–I": 2.9, "Gd–I": 3.04}, "neighbours": {"Gd": "4 S (2 at 2.67 and 2 at 2.75 Å) and 2 I at 3.04 Å [GdS₄I₂ octahedron, angles 82 to 99°]", "Sc": "4 S (2 at 2.59 and 2 at 2.63 Å) and 2 I at 2.90 Å [ScS₄I₂ octahedron, angles 84 to 103°]", "S1": "2 Sc at 2.59 Å and 2 Gd at 2.67 Å", "S2": "2 Sc at 2.63 Å and 2 Gd at 2.75 Å", "I1": "2 Sc at 2.90 Å (89° apart)", "I2": "2 Gd at 3.04 Å (84° apart)"}, "shortest_distances_of_other_pairs_Å": {"Gd–Sc": 3.97}, "lowest_mixture_of_other_formulas": [{"formula": "GdI3", "space_group": "R-3", "share_of_atoms": 0.444, "formation_energy_eV_per_atom": -1.594, "structure_is_by_analogy": true}, {"formula": "Sc2S3", "space_group": "Fddd", "share_of_atoms": 0.278, "formation_energy_eV_per_atom": -2.215, "structure_is_from": "the Materials Project"}, {"formula": "GdScS3", "space_group": "Pnma", "share_of_atoms": 0.278, "formation_energy_eV_per_atom": -2.313, "structure_is_from": "the Materials Project"}], "energy_above_that_mixture_meV_per_atom": 36}, "notes_on_the_results": {"notes": ["Through its 4 S and 2 I, Gd shares edges with 2 Gd and 4 Sc, and corners with 2 Gd (Gd–S–Gd 155°). Through its 4 S and 2 I, Sc shares edges with 4 Gd and 2 Sc, and corners with 2 Sc (Sc–S–Sc 165°).", "The strongest bonds, judged by their lengths, form layers, and the shortest contact between those is I–I at 4.21 Å.", "The formation energy is relative to ferromagnetic hcp Gd, hcp Sc (ferromagnetic in r²SCAN+rVV10, unlike the real metal; the moments lower that metal by about 40 meV per Sc atom), orthorhombic S₈ and solid I₂."]}, "run_times": {"relaxation_and_ground_state": ["The learned potential PET-OMat, first guess at the structure, which DFT may not use (6 atoms): 15 s on 4 vCPUs (AMD EPYC).", "r²SCAN+rVV10 single point, 11 runs (spin-polarised): from 13 s (6 atoms, 48 k-points, light settings) to 34 s (12 atoms, 24 k-points, light settings) on 4 vCPUs (Intel Xeon), summing to 4.3 min.", "r²SCAN+rVV10 relaxation, 2 runs (6 atoms, 48 k-points, spin-polarised): 17 s (2 steps) and 65 s (8 steps) on 4 vCPUs (Intel Xeon).", "r²SCAN+rVV10 relaxation, 3 runs (spin-polarised, 2 steps): from 14 s (6 atoms, 210 k-points) to 25 s (12 atoms, 96 k-points) on 16 vCPUs (Intel Xeon), summing to 60 s.", "r²SCAN+rVV10 single point with band energies, 3 runs (12 atoms, 96 k-points, spin-polarised): from 25 s (bands at 30 k-points) to 60 s (bands at 64 k-points) on 16 vCPUs (Intel Xeon), summing to 2.0 min.", "r²SCAN+rVV10 single point with band energies (12 atoms, 16 k-points, bands at 12 k-points, spin-polarised): 34 s on 4 vCPUs (Intel Xeon).", "r²SCAN+rVV10+SOC single point with band energies, 2 runs (12 atoms, 16 k-points): 28 s (bands at 12 k-points) and 41 s (with a search for the band edges over many further k-points) on 16 vCPUs.", "Together these used 92 vCPU-minutes."]}}